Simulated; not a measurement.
{"formula": "RuMo2Se4", "space_group": "P-1", "property": "refractive index and optical absorption", "method": {"name": "r²SCAN by independent particles, moved to HSE06's gap, without excitons, local fields, phonons or spin–orbit coupling", "program": "dft", "known_error": "In our tests on 54 crystals with direct gaps over 1.2 eV, it missed the refractive index measured below the gap by 3% on average, while Abbe numbers were about a quarter too high, and absorption near the edge was often only half the measured."}, "notes": ["The onsets share the error of HSE06's gap. In our tests on 13 compounds of Ru, Rh or Os without moments, to which it gave under 2.3 eV, HSE06's gap was always wider than the measured one, by 0.35 eV on average."], "caution": "Some of these results are doubtful; see the notes after them.", "values": {"refractive_index_at_long_wavelengths": 3.95, "electronic_permittivity": 15.6, "refractive_index_at_589_nm": 4.24, "refractive_index_at_589_nm_by_polarisation": {"at 11° from c": 3.81, "at 14° from b": 4.19, "nearly perpendicular to the bc plane": 4.67}, "birefringence_at_long_wavelengths": 0.306, "birefringence_at_589_nm": 0.86, "abbe_number": null, "onset_of_direct_absorption_at_1_per_μm_eV": 0.93, "onset_above_band_gap_eV": 0.01, "onset_of_direct_absorption_at_10_per_μm_eV": 1.43, "direct_absorption_at_589_nm_per_μm": 28, "efficiency_of_an_ideal_solar_cell_0.5_μm_thick_by_direct_absorption_percent": 29.7}, "structure": {"cell": {"a": 6.705, "b": 6.709, "c": 6.814, "alpha": 92.14, "beta": 94.38, "gamma": 94.02}, "sites": [["Ru", "2i", 0.0504, 0.4108, 0.238], ["Mo", "2i", 0.0845, 0.7625, 0.448], ["Mo", "2i", 0.2633, 0.4589, 0.5906], ["Se", "2i", 0.1222, 0.285, 0.8825], ["Se", "2i", 0.2304, 0.1311, 0.3809], ["Se", "2i", 0.2769, 0.7873, 0.7835], ["Se", "2i", 0.3705, 0.6265, 0.2716]], "relaxed_in": "r²SCAN", "starting_structure": "a calculated one from the Materials Project"}, "ground_state": {"method": "r²SCAN", "program": "dft", "energy_above_hull_meV_per_atom": 0, "magnetic_order": "none"}, "notes_on_the_results": {"notes": ["Every transition is moved up by 0.32 eV, which makes the least direct gap 0.91 eV, as in HSE06. That is also its band gap.", "The transition across r²SCAN's least direct gap, at Γ, is weak: its Kane energy 2|p|²/m is 0.93 eV, as a mean over polarisations. The first transition at that point whose mean Kane energy is 1 eV or more lies 0.95 eV higher.", "Some polarisation reaches 1 per μm at 0.91 eV, and at 1.30 eV all of them do, a spread of 0.38 eV. The first polarisation lies at 21° from c and the last at 24° from a, 82° apart.", "Up to 8 eV, the mean ε₂, smoothed, has a peak of 16 at 4.5 eV.", "Light of 589 nm lies above the direct gap, so the index there is the real part of a complex one, which we haven't tested and which can change fast with the wavelength. The mean index doesn't rise from 656 nm to 486, where it is 4.45 and 3.89, so it has no Abbe number.", "Sunlight (AM1.5G) offers 52.1 mA/cm² above the band gap of 0.91 eV, of which a film 500 nm thick on a mirror, with no reflection at its front, absorbs 51.3. With only the radiative loss of a perfect absorber with that gap, a film's efficiency would be 29.7%.", "Spin–orbit coupling, which is left out, narrows the band gap by 0.06 eV, and may move the onsets by as much.", "The remaining notes are on the crystal's structure and ground state.", "At its size, the gap in r²SCAN is typically 20 to 40% too narrow, by our tests, and can be under half the real one."]}, "run_times": {"this_property": ["HSE06 single point with band energies (14 atoms, 48 k-points, bands at 4 k-points): 45 s on 16 vCPUs (AMD EPYC).", "HSE06 single point (14 atoms, 48 k-points): 5.1 min on 16 vCPUs (AMD EPYC).", "r²SCAN single point with independent-particle optics, 2 runs (14 atoms, 120 k-points): 27 s (1 k-point for the optics, 51 empty bands) and 12 min (88 empty bands) on 16 vCPUs (AMD EPYC).", "Together these used 4.9 vCPU-hours."]}}